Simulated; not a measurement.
{"formula": "Sr6Pd2Pt", "space_group": "Pnnm", "property": "plasma frequency and Fermi velocity", "method": {"name": "r²SCAN", "program": "The DFT code and BoltzTraP2 26.3.1", "known_error": "In our tests on 28 metals, its plasma frequencies missed the measured ones by 13% in the median and were mostly too high, most of all in the magnets Fe and FeSn, at 1.7 and 2.6 times the measured."}, "notes": ["BoltzTraP2 interpolated the bands from 390 irreducible k-points. The sums over the Fermi surface are at 300 K, without spin–orbit coupling. The plasma frequency is Drude's, unscreened. All electrons are taken to have one mean free path λ, which isn't calculated. Correlations that make electrons heavier are left out."], "structure": {"cell": {"a": 7.16, "b": 7.574, "c": 12.871}, "sites": [["Sr", "4g", 0.2249, 0.1692, 0], ["Sr", "8h", 0.2417, 0.6665, 0.1644], ["Pd", "4e", 0, 0, 0.177], ["Pt", "2c", 0, 0.5, 0]], "relaxed_in": "r²SCAN", "starting_structure": "a calculated one from the Alexandria database"}, "values": {"plasma_frequency_eV": 1.7, "rms_fermi_velocity_1e5_m_per_s": 3.38, "resistivity_times_mean_free_path_1e-16_ohm_m2": 62.4, "lowest_plasma_frequency_eV": 1.44, "highest_plasma_frequency_eV": 1.84, "resistivity_times_mean_free_path_along_best_axis_1e-16_ohm_m2": 53.0, "resistivity_times_mean_free_path_along_worst_axis_1e-16_ohm_m2": 83.5}, "ground_state": {"method": "r²SCAN", "program": "dft", "energy_above_hull_meV_per_atom": 40, "magnetic_order": "none"}, "notes_on_the_results": {"notes": ["The plasma frequency is 1.84 eV along b, 1.79 along a and 1.44 along c, with a root mean square of 1.70. On their own k-mesh, these sums have 0.37 states per eV and atom at the Fermi level.", "The resistivity times λ is 53.0 × 10⁻¹⁶ Ω m² along a, 57.9 along b and 83.5 along c, with a harmonic mean of 62.4."]}, "run_times": {"this_property": ["r²SCAN single point with band energies, 7 runs (18 atoms, 64 k-points): from 27 s (bands at 30 k-points) to 2.1 min (bands at 150 k-points) on 16 vCPUs, summing to 8.6 min.", "BoltzTraP2, band interpolation and Boltzmann transport, 4 runs (18 atoms, 8 bands): from 3 s (30 irreducible k-points) to 3 s (390 irreducible k-points) on 4 vCPUs (AMD EPYC), summing to 12 s.", "Together these used 2.3 vCPU-hours."]}}